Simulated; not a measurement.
{"formula": "MnTiWO6", "space_group": "P-31c", "property": "electronic permittivity and Born charges", "method": {"name": "HSE06 perturbation theory, with the ions held, on the structure from r²SCAN+U (U = 1.7 eV on Mn, 1.4 eV on Ti and 3 eV on W), in its magnetic order", "program": "dft", "known_error": "In our tests of HSE06 on 15 magnetic insulators, beside four in which it gave no value or didn't finish, the electronic permittivity was typically 6% from the measured one, and no crystal's mean error was much over 10%, except in two compounds of Eu, whose values were 20 and 51% too high."}, "notes": ["The indices and the reflectance, at normal incidence, hold well below the gap and above the vibrations, and the polarisability is by Clausius and Mossotti's relation. A single permittivity is a mean over directions, and the single index and the reflectance follow from the mean electronic permittivity. The principal indices are listed lowest first, and the birefringence is their spread.", "Tensors have x along a and y in the plane of a and b, and a Born tensor is that of the atom at its site's listed position, with a row for each direction of the field.", "The values leave out spin–orbit coupling.", "The remaining notes are on the crystal's structure and ground state.", "In our tests on oxides of divalent Mn or Ni, the gap in r²SCAN with a U was mostly too narrow, by up to 1.8 eV.", "r²SCAN+U can choose the wrong magnetic order, or give one to a crystal that really has none."], "caution": "Some of these results are doubtful; see the notes after them.", "values": {"electronic_permittivity": 5.17, "refractive_index": 2.27, "principal_refractive_indices": [2.033, 2.384, 2.384], "birefringence": 0.351, "reflectance_below_the_gap": 0.151, "electronic_polarisability_Å3_per_formula_unit": 14.2, "electronic_permittivity_tensor": [[5.68, 0, 0], [0, 5.68, 0], [0, 0, 4.13]], "born_charges_e": [{"site": "Mn", "mean": 2.86, "tensor": [[2.7, -0.21, 0], [0.21, 2.7, 0], [0, 0, 3.19]]}, {"site": "Ti", "mean": 5.32, "tensor": [[6.64, 0, 0], [0, 6.64, 0], [0, 0, 2.69]]}, {"site": "W", "mean": 7.58, "tensor": [[8.91, 0, 0], [0, 8.91, 0], [0, 0, 4.92]]}, {"site": "O", "mean": -2.63, "tensor": [[-3.44, -1.12, 0.14], [-1.07, -2.64, -0.83], [0.1, -0.82, -1.8]]}]}, "structure": {"cell": {"a": 5.079, "c": 9.189}, "sites": [["Mn", "2b", 0, 0, 0], ["Ti", "2c", "1/3", "2/3", 0.25], ["W", "2d", "2/3", "1/3", 0.25], ["O", "12i", 0.006, 0.3613, 0.6363]], "relaxed_in": "r²SCAN+U (U = 1.7 eV on Mn, 1.4 eV on Ti and 3 eV on W)", "starting_structure": "a calculated one from the Alexandria database"}, "ground_state": {"method": "r²SCAN+U", "program": "dft", "energy_above_hull_meV_per_atom": 61, "magnetic_order": "antiferromagnetic"}, "notes_on_the_results": {"notes": ["The structure's stability wasn't tested in HSE06. In r²SCAN+U a vibration at Γ is imaginary, at 86i cm⁻¹."]}, "run_times": {"this_property": ["HSE06 single point (18 atoms, 32 k-points, spin-polarised): 20 s on 16 vCPUs (AMD EPYC).", "HSE06 DFPT permittivity and Born charges with their ground state (18 atoms, 32 k-points, further k-points of its own for the field's response, spin-polarised): 6.9 min on 32 vCPUs (Intel Xeon).", "Together these used 3.8 vCPU-hours."]}}